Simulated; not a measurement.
{"formula": "La7Ta3W4O30", "space_group": "P-1", "property": "orbital make-up of the electronic states", "method": {"name": "r²SCAN, with Löwdin's projections of the states", "program": "our DFT code", "known_error": "In our tests on 61 crystals, our DFT code and VASP agreed within 0.05 eV on a centre and 1 point on a share nine times in ten, but another choice of orbitals often changes a share by 10 to 60% of itself, and typically moves a centre by 0.1 eV, or by 0.3 for an early metal's d and 0.7 for a metal's p."}, "notes": ["Our DFT code projects the states on free atoms' orbitals, made orthogonal by Löwdin's method, and our own script averages over energy, so counts and shares are approximate.", "A shell's centre is the mean energy of the middle 80% of its filled states, over all its element's atoms, and its marks are the means around their 10% and 90% points. Its count includes its share of the bonds, so a formally empty shell has one too.", "What a shell has below the lowest energy that is counted, as in the 2s bands of N, O and F, is left out, so its count can be short.", "Energies are from the valence-band top, and states are counted down to −12 eV. A shell may have gaps between its marks, so its centre is a mean and needn't be a level. Weight in a distant band can pull a mark far out, and the centre too.", "The shares of the highest filled and the lowest empty state are means over any states that are degenerate with them. Those within 0.3 eV can differ, since a flatter band nearby can outweigh that state.", "The rest of the states lies in shells that aren't named, such as most elements' outer s, or in no orbital, as between the atoms. Most metals' empty p shells aren't projected on, so their neighbours' counts and shares take in part of that weight.", "The d shell of La is wide enough to take in part of the neighbours' states, so its weight in the filled states can be too high.", "The f shell of La is empty in the free atom, so its count is mixed in from other states, and its weight in the filled states depends much on the projection.", "r²SCAN puts the empty f levels of La too low, so their share of the lowest empty states can be too high.", "These states are calculated without spin–orbit coupling, which would split Ta 5d and W 5d.", "The remaining notes are on the crystal's structure and ground state.", "In a wide-gap oxide of Ti, V, Nb, Ta, Mo or W, the gap in r²SCAN is typically 0 to 15% below the measured edge of absorption, by our tests."], "values": {"filled_shells": {"La 5d": {"electrons_per_atom": 1.0, "centre_eV": -2.7, "lower_mark_eV": -4.7, "upper_mark_eV": -0.8}, "La 4f": {"electrons_per_atom": 0.2, "centre_eV": -1.62, "lower_mark_eV": -3.7, "upper_mark_eV": -0.4}, "Ta 5d": {"electrons_per_atom": 2.3, "centre_eV": -3.08, "lower_mark_eV": -4.7, "upper_mark_eV": -1.5}, "W 5d": {"electrons_per_atom": 3.0, "centre_eV": -4.2, "lower_mark_eV": -5.1, "upper_mark_eV": -2.6}, "O 2p": {"electrons_per_atom": 4.8, "centre_eV": -2.08, "lower_mark_eV": -4.5, "upper_mark_eV": -0.4}}, "shares_within_0.3_eV_of_the_valence_band_top_percent": {"O 2p": 94, "La 5d": 1, "La 4f": 1, "Ta 5d": 1, "the rest": 2}, "shares_within_0.3_eV_of_the_conduction_band_bottom_percent": {"W 5d": 57, "O 2p": 25, "La 5d": 6, "La 4f": 5, "Ta 5d": 4, "the rest": 4}, "shares_of_the_highest_filled_state_percent": {"O 2p": 95, "La 4f": 2, "La 5d": 1, "the rest": 2}, "shares_of_the_lowest_empty_state_percent": {"W 5d": 56, "O 2p": 24, "La 5d": 7, "Ta 5d": 6, "La 4f": 4, "the rest": 3}}, "structure": {"cell": {"a": 6.871, "b": 10.127, "c": 10.136, "alpha": 114.91, "beta": 103.21, "gamma": 102.78}, "sites": [["La", "1a", 0, 0, 0], ["La", "2i", 0.1239, 0.5688, 0.7671], ["La", "2i", 0.3593, 0.2355, 0.8089], ["La", "2i", 0.4526, 0.8157, 0.5708], ["Ta", "1d", 0.5, 0, 0], ["Ta", "2i", 0.1491, 0.7867, 0.1714], ["W", "2i", 0.0213, 0.1692, 0.3798], ["W", "2i", 0.3599, 0.3824, 0.2127], ["O", "2i", 0.0107, 0.9487, 0.2254], ["O", "2i", 0.0288, 0.6539, 0.5234], ["O", "2i", 0.0541, 0.3345, 0.79], ["O", "2i", 0.0734, 0.283, 0.0591], ["O", "2i", 0.2078, 0.9527, 0.6093], ["O", "2i", 0.2165, 0.8623, 0.8266], ["O", "2i", 0.2125, 0.2258, 0.2818], ["O", "2i", 0.2476, 0.2021, 0.5365], ["O", "2i", 0.2626, 0.655, 0.0419], ["O", "2i", 0.2896, 0.537, 0.3388], ["O", "2i", 0.3626, 0.9668, 0.1418], ["O", "2i", 0.3886, 0.8641, 0.3499], ["O", "2i", 0.3936, 0.1767, 0.0374], ["O", "2i", 0.4027, 0.6152, 0.6593], ["O", "2i", 0.4937, 0.5176, 0.864]], "relaxed_in": "r²SCAN", "starting_structure": "a calculated one from the Materials Project"}, "ground_state": {"method": "r²SCAN", "program": "our DFT code", "energy_above_hull_meV_per_atom": 0, "magnetic_order": "none"}, "run_times": {"this_property": ["Our DFT code, r²SCAN single point with density of states (44 atoms, 36 k-points, 441-point k-mesh for the density of states): 7.7 min on 16 vCPUs (AMD EPYC)."]}}